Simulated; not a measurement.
{"formula": "C17H16Cl2FePdS2", "space_group": "P-1", "property": "Mössbauer parameters", "of": {"nucleus": "57Fe"}, "method": {"name": "r²SCAN+rVV10", "program": "dft", "known_error": "In our tests its isomer shifts missed 37 measured ones by 0.07 mm/s on average, and its splittings were typically a quarter off, but far more in FeSi, FeP and FeSe and where d orbitals are nearly degenerate."}, "notes": ["The parameters are for atoms at rest. Velocities are for the γ ray of 14.41 keV. The splitting has the sign of eQVzz, for the excited level's tabulated quadrupole moment Q of +160 mb (Stone, IAEA, INDC(NDS)-0833, 2021).", "The isomer shift is against α-iron, at room temperature, from the density at the nucleus by a straight line that is fitted to the measured shifts of 37 sites."], "caution": "The crystal's structure or ground state is in some doubt; see the notes after the results.", "values": {"sites": {"Fe": {"isomer_shift_mm_per_s": 0.39, "quadrupole_splitting_mm_per_s": 1.94, "Vzz_1e21_V_per_m2": 11.6, "asymmetry": 0.16, "Vzz_axis": "at 35° to its shortest bond (to C)"}}}, "structure": {"cell": {"a": 5.806, "b": 8.519, "c": 17.538, "alpha": 91.56, "beta": 95.37, "gamma": 102.8}, "sites": [["Fe", "2i", 0.1742, 0.1126, 0.1979], ["Pd", "2i", 0.0626, 0.6691, 0.2194], ["C", "2i", 0.0155, 0.2292, 0.4828], ["C", "2i", 0.0372, 0.7941, 0.7355], ["C", "2i", 0.0232, 0.8231, 0.4441], ["C", "2i", 0.0554, 0.961, 0.7234], ["C", "2i", 0.0399, 0.9757, 0.1004], ["C", "2i", 0.0489, 0.1411, 0.0875], ["C", "2i", 0.1299, 0.6809, 0.5544], ["C", "2i", 0.1794, 0.0211, 0.3021], ["C", "2i", 0.212, 0.786, 0.4096], ["C", "2i", 0.2044, 0.2896, 0.2818], ["C", "2i", 0.2775, 0.9628, 0.1246], ["C", "2i", 0.3192, 0.6461, 0.5194], ["C", "2i", 0.2882, 0.2298, 0.104], ["C", "2i", 0.3403, 0.1763, 0.3051], ["C", "2i", 0.3622, 0.6988, 0.4468], ["C", "2i", 0.3713, 0.6926, 0.0579], ["C", "2i", 0.4316, 0.1202, 0.1267], ["H", "2i", 0.0996, 0.8063, 0.9292], ["H", "2i", 0.0916, 0.1089, 0.5855], ["H", "2i", 0.1142, 0.1234, 0.9054], ["H", "2i", 0.0954, 0.6357, 0.6102], ["H", "2i", 0.1618, 0.201, 0.4551], ["H", "2i", 0.1782, 0.7371, 0.7562], ["H", "2i", 0.2119, 0.0581, 0.7328], ["H", "2i", 0.1905, 0.6426, 0.0329], ["H", "2i", 0.2748, 0.4165, 0.2751], ["H", "2i", 0.3494, 0.3587, 0.1029], ["H", "2i", 0.4716, 0.5993, 0.066], ["H", "2i", 0.3802, 0.8508, 0.8559], ["H", "2i", 0.4339, 0.5782, 0.5493], ["H", "2i", 0.4654, 0.7847, 0.0229], ["H", "2i", 0.5099, 0.6735, 0.4187], ["H", "2i", 0.471, 0.7998, 0.6787], ["S", "2i", 0.2797, 0.843, 0.3163], ["S", "2i", 0.3736, 0.788, 0.1512], ["Cl", "2i", 0.1381, 0.4947, 0.8844], ["Cl", "2i", 0.252, 0.4198, 0.7087]], "relaxed_in": "r²SCAN+rVV10", "starting_structure": "a measured one from the Crystallography Open Database"}, "ground_state": {"method": "r²SCAN+rVV10", "program": "dft", "energy_above_hull_meV_per_atom": 202, "magnetic_order": "none"}, "notes_on_the_results": {"notes": ["By Löwdin's projections, Fe's d orbitals hold 6.88 electrons, and dxy + dx²−y² − (dxz + dyz)/2 − dz² is +0.63, with z along the axis of Vzz. These counts move charge from anions to cations, so they compare only between sites with like neighbours, and to about 0.03 electron. A positive imbalance makes Vzz more positive, but uneven p orbitals, which aren't counted, often outweigh it.", "The remaining notes are on the crystal's structure and ground state.", "Its volume ends 5% smaller than in the measured structure from which it began. The calculation leaves out thermal and zero-point expansion.", "In our tests on crystals of molecules, so narrow a gap in r²SCAN+rVV10 was typically 40 to 50% narrower than HSE06's."]}, "run_times": {"this_property": ["r²SCAN+rVV10 single point with electric field gradients (78 atoms, 56 k-points): 28 s on 16 vCPUs (AMD EPYC).", "r²SCAN+rVV10 single point (78 atoms, 56 k-points): 1.7 min on 16 vCPUs (Intel Xeon).", "Together these used 34 vCPU-minutes."]}}